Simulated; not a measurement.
{"formula": "HgCdSe2", "space_group": "I-42d", "property": "effective masses", "method": {"name": "r²SCAN+rVV10 without spin–orbit coupling or phonons, as the bare bands' conductivity masses, averaged over each edge's carriers at 300 K", "program": "The DFT code and BoltzTraP2 26.3.1"}, "notes": ["The distance to the next band is the least at one k-point, among the states within 0.1 eV of the edge.", "A density-of-states mass gives the effective density of states at 300 K, and can lie under the conductivity mass where a band isn't parabolic.", "Spin–orbit coupling on its heavy atoms can change the masses markedly.", "Spin–orbit coupling splits a degenerate valence top, and can make the holes' density-of-states mass lighter.", "The remaining notes are on the crystal's structure and ground state.", "The ground state's two gaps alone don't show whether spin–orbit coupling has inverted the bands."], "caution": "Some of these results are doubtful; see the notes after them.", "structure": {"cell": {"a": 6.117, "c": 12.268}, "sites": [["Hg", "4a", 0, 0, 0], ["Cd", "4b", 0, 0, 0.5], ["Se", "8d", 0.2531, 0.25, 0.125]], "relaxed_in": "r²SCAN+rVV10", "starting_structure": "a calculated one from the Alexandria database"}, "values": {"electron_mass_mₑ": 0.031, "electron_density_of_states_mass_mₑ": 0.025, "effective_density_of_conduction_states_at_300_K_per_cm3": 9.8e+16, "conduction_bottom_at": "Γ", "distance_to_the_next_conduction_band_eV": 3.01, "hole_mass_mₑ": 0.7, "hole_density_of_states_mass_mₑ": 1.8, "effective_density_of_valence_states_at_300_K_per_cm3": 6.1e+19, "valence_top_at": "Γ", "distance_to_the_next_valence_band_eV": 0.0}, "ground_state": {"method": "r²SCAN+rVV10", "program": "dft", "energy_above_hull_meV_per_atom": 17, "magnetic_order": "none"}, "notes_on_the_results": {"notes": ["Three bands meet at the valence top, to within 5 meV.", "The gap of these bands, 0.16 eV, is well under HSE06's with spin–orbit coupling, 0.54, so a light band's mass is probably too light.", "The remaining notes are on the crystal's structure and ground state.", "In r²SCAN+rVV10, a gap as narrow as this crystal's is often half the real one, or less."], "on_the_method": {"known_error": "These bands' gap is far from HSE06's, which our tests don't cover, and a light band's mass can then be off by a factor of two or more."}}, "run_times": {"this_property": ["r²SCAN+rVV10 single point with band energies, 2 runs (8 atoms, 5×5×5 k-mesh): 8 s (bands at 1 k-point) and 12 s (bands at 30 k-points) on 4 vCPUs (AMD EPYC).", "r²SCAN+rVV10 single point with band energies, 5 runs (8 atoms, 5×5×5 k-mesh): from 9 s (bands at 97 k-points) to 24 s (bands at 254 k-points) on 16 vCPUs, summing to 81 s.", "BoltzTraP2, band interpolation and Boltzmann transport (8 atoms, 4 bands, 616 irreducible k-points): 20 s on 4 vCPUs (AMD EPYC).", "Together these used 24 vCPU-minutes."]}}